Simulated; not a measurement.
{"formula": "Cs2NaMn(CN)6", "space_group": "P2_1/c", "property": "magnetic ground state among collinear orders", "method": {"name": "r²SCAN", "program": "dft", "known_error": "On insulators without a U in our tests, it told rightly whether a magnet has a net moment or is an antiferromagnet in 124 of 135, missed measured ordered moments by 0.4 μB on average, and gave an order to 9 of 22 that really have none. Its competing phases and elements may have used one too. Put on one zero, their energies agreed within 0.13 meV per atom in nine of ten, but about one magnetic run in fifty ended in another state."}, "notes": ["The moments are spins alone, and a site's is that within a sphere whose radius is about 0.4 of its atom's shortest bond."], "caution": "Some of these results are doubtful; see the notes after them.", "structure": {"cell": {"a": 7.459, "b": 7.89, "c": 13.202, "beta": 124.44}, "sites": [["Cs", "4e", 0.2357, 0.0612, 0.7513], ["Na", "2a", 0, 0, 0], ["Mn", "2d", 0.5, 0, 0.5], ["C", "4e", 0.263, 0.1432, 0.4769], ["C", "4e", 0.3326, 0.7086, 0.9735], ["C", "4e", 0.372, 0.0112, 0.3234], ["N", "4e", 0.1231, 0.2288, 0.4623], ["N", "4e", 0.2337, 0.6681, 0.457], ["N", "4e", 0.2959, 0.0204, 0.2184]], "relaxed_in": "r²SCAN", "starting_structure": "a calculated one from the Materials Project"}, "values": {"magnetic_order": "ferromagnetic", "kind_of_order_is_decided_in_this_method": false, "net_moment_μB_per_formula_unit": 2.0, "magnetisation_T": 0.073, "site_moments_μB": {"Mn": 1.64}, "list_of_orders": [{"order": "parallel spins", "energy_meV_per_magnetic_atom": 0}, {"order": "spins opposed in all of the Mn–Mn pairs at 7.46 Å and all at 7.69 Å", "energy_meV_per_magnetic_atom": 0.3}, {"order": "spins opposed in all of the Mn–Mn pairs at 7.46 Å and none at 7.69 Å", "energy_meV_per_magnetic_atom": 0.3}, {"order": "spins opposed in all of the Mn–Mn pairs at 7.46 Å and half at 7.69 Å", "energy_meV_per_magnetic_atom": 0.3}]}, "ground_state": {"method": "r²SCAN", "program": "dft", "energy_above_hull_meV_per_atom": 138}, "notes_on_the_results": {"notes": ["By their coarse meshes of k-points, the list's energies can be several meV off.", "The magnetic order is undecided, since the lowest states are too close to rank with confidence. One of them has opposed spins and no net moment, and the values are for another. The spins lie 7.5 Å or more apart and hardly couple, so they would be paramagnetic at all but the lowest temperatures.", "This is the lowest state found from seven collinear starts. The list's distances and energies, per Mn, are from rougher runs with fewer k-points, on the structure relaxed from parallel spins. With the full k-points, and relaxed only where that promised a gain, the best other state lies 0.3 meV per Mn higher. The gap depends on the order: in r²SCAN and on the same k-points, another state, with opposed spins and no net moment, has a gap that is 0.06 eV wider. The list leaves out further states, from +0.3 up.", "Without a U, the gap in r²SCAN of a compound with moments on an open d shell can be several times too narrow."]}}